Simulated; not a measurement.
{"formula": "WMo3", "space_group": "C2/m", "property": "surface energy and work function", "of": {"face": "(2 0 -1)", "termination": "Mo, with Mo at 0.45 Å, W at 0.89 Å, Mo at 1.34 Å, Mo at 1.78 Å, Mo at 2.23 Å, Mo at 2.68 Å, W at 3.12 Å and W at 3.57 Å beneath it as cut"}, "method": {"name": "r²SCAN on a slab", "program": "dft", "known_error": "In our r²SCAN tests, work functions were 0.2 eV too low on average and up to 0.7 (37 faces of 16 crystals), and five elements' mean surface energies within 21% of measurement; compounds' are untested."}, "notes": ["The surface stress is rough: in our test on one face of a metal, it went from 0.8 to 1.9 N/m with the mesh and the thickness.", "The cut breaks 34.1 Mo–Mo (2.73 to 3.16 Å) and 28.4 W–Mo (2.73 to 3.15 Å) bonds per nm², for the two new faces together.", "The slab is bare and stoichiometric. A learned potential (PET-OMat) chose its cut and starting positions, from which r²SCAN relaxed it. A reconstruction may have been missed, and no other thickness was tried.", "The values leave out spin–orbit coupling."], "structure": {"cell": {"a": 18.405, "b": 3.154, "c": 8.926, "beta": 104.04}, "sites": [["W", "4i", 0.0624, 0, 0.1563], ["W", "4i", 0.3126, 0, 0.2813], ["Mo", "4i", 0.0624, 0, 0.656], ["Mo", "4i", 0.1875, 0, 0.4687], ["Mo", "4i", 0.1876, 0, 0.9688], ["Mo", "4i", 0.3124, 0, 0.7812], ["Mo", "4i", 0.4374, 0, 0.0937], ["Mo", "4i", 0.4375, 0, 0.5937]], "relaxed_in": "r²SCAN", "starting_structure": "a guess, made by putting other elements into another crystal's structure, and relaxing or resizing it with learned potentials", "slab": {"atoms": 32, "thickness_A": 14.3, "surface_cell": {"a": 3.15, "b": 11.27, "gamma": 82.0}}}, "values": {"surface_energy_J_per_m2": 3.73, "work_function_eV": 3.81, "tensile_surface_stress_averaged_over_directions_N_per_m": 2.5, "outer_atoms_move_out_from_slab_middle_A": {"Mo": -0.19}}, "ground_state": {"method": "r²SCAN", "program": "dft", "energy_above_hull_meV_per_atom": 2, "magnetic_order": "none"}, "run_times": {"this_property": ["The learned potential PET-OMat, first guess at the structure, which DFT may not use (16 atoms): 8 s on 4 vCPUs (AMD EPYC).", "The learned potential PET-OMat, screening and relaxations of candidate slabs, 3 runs (at most 112 atoms): from 46 s (1 face) to 5.8 min (17 faces) on 16 vCPUs (AMD EPYC), summing to 8.6 min.", "r²SCAN relaxation in a fixed cell, 3 runs (32 atoms, cell with vacuum, 5 steps): from 66 s (60 k-points) to 92 s (48 k-points) on 16 vCPUs (Intel Xeon), summing to 3.8 min.", "r²SCAN single point, 6 runs: from 39 s (32 atoms, 90 k-points, cell with vacuum) to 72 s (16 atoms, 1,008 k-points) on 16 vCPUs, summing to 5.1 min.", "Together these used 4.7 vCPU-hours.", "These runs were for 3 cuts of its faces together."]}}